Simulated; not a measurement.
{"material": "amorphous In₈₃Zn₁₇ oxide", "family": "amorphous oxide semiconductors", "design": {"base": "In", "second": "Zn", "second_percent": 17, "third": null, "third_percent": 0, "fourth": null, "fourth_percent": 0}, "nominal_atomic_percent": {"In": 34.37, "O": 58.59, "Zn": 7.04}, "method": "One cell of this glass, which learned potentials quenched from the melt and DFT then relaxed. One cell's values scatter about the glass's. Springs kept the hot anions from pairing. So fast a quench leaves more disorder than a real glass has, and the composition may really crystallise or unmix. VASP then calculated the cells in r²SCAN+rVV10 at one k-point, without spin. A cell counts as relaxed if no force is over 0.15 eV/Å. A learned potential proposes how the ions follow a strain or a field, and directions in which it slides are pinned. That can leave one cell's modulus a fifth too high. The moduli are Voigt's averages, an upper bound. Neighbours are counted within 1.32 times the cation's usual distance to its three nearest anions, and their means are over the cations. The mean bond length averages each kind of bond's median. The formation energy is from the elements' crystals and molecules, whose runs had their own cutoff and k-meshes, with no correction. The electrons' responses are plain r²SCAN's. ε∞ is from our DFT code, by perturbation theory on a 3×3×3 mesh, with the cells as VASP had relaxed them. The ions' part of κ is VASP's, with Born charges from a finite field at one k-point. The spectrum is VASP's, of independent electrons on a 3×3×3 mesh, with the empty bands raised by HSE06's shift. Tauc's line is fitted where α is 30,000 to 200,000 per cm, and no gap is given where it ends well below the cells' lowest transitions. The index is at 633 nm, from our DFT code's ε∞, with that spectrum's dispersion.", "check_against_measurements": {"summary": "Against measurements on dense films and bulk glasses of oxides and oxynitrides, this method's mean error, and its root-mean-square error in a change, were: density 1% low and 5% (45 cases); Young's modulus 18% low and 21% (29 cases); index 1% high and 3% (34 cases); dielectric constant κ 3% low and 37% (76 cases); Tauc gap 13% low and 23% (31 cases, and 1 with no value). Over amorphous materials of all sorts, they were 1% high and 2% for 50 bond lengths, and 1% high and 13% for 53 coordination numbers. No formation energy or thermal conductivity was compared. Those cases had ε∞ from VASP's finite field at one k-point, so the index and κ with our DFT code's ε∞ haven't been compared with measurements.", "properties": {"density": {"bar": "met", "least_change_taken_as_resolved": "12%"}, "Young's modulus": {"bar": "missed, with an error in a change of 21% (23% among films), against a bar of 11% and 64% for predicting no change", "least_change_taken_as_resolved": "26%"}, "refractive index": {"bar": "missed, with an error in a change of 4.1% among films, against a bar of 3.5% and 19% for predicting no change", "least_change_taken_as_resolved": "7%"}, "dielectric constant κ": {"bar": "missed, with an error in a change of 37% (45% among films), against a bar of 15% and 90% for predicting no change", "least_change_taken_as_resolved": "57%"}, "mean bond length": {"bar": "missed, with an error in a change of 2.7% among films, against a bar of 2% and 22% for predicting no change", "least_change_taken_as_resolved": "4%"}, "mean coordination number": {"bar": "missed, with an error in a change of 13% (15% among films), against a bar of 10% and 69% for predicting no change", "least_change_taken_as_resolved": "17%"}}}, "atoms_in_the_cell": {"In": 34, "O": 58, "Zn": 7}, "density_g_per_cm3": 6.752, "youngs_modulus_gpa": 109.275, "mean_coordination": 5.463, "mean_bond_length_angstrom": 2.141, "formation_energy_ev_per_atom": -1.752, "static_dielectric_constant": 15.466, "refractive_index": 2.235, "bulk_modulus_gpa": 105.249, "shear_modulus_gpa": 41.175, "electronic_dielectric_constant": 4.582, "hse06_gap_between_levels_at_gamma_ev": 1.878, "failures": [], "structure_from_the_learned_potential": {"cubic_cell_side_angstrom": 10.944, "positions_angstrom": {"In": [[9.713, 4.359, 10.07], [6.448, 8.79, 6.137], [5.905, 1.273, 7.165], [3.361, 10.444, 6.172], [8.384, 9.848, 8.651], [0.608, 10.043, 8.423], [4.455, 6.444, 6.813], [2.897, 1.197, 9.115], [4.324, 1.281, 1.396], [4.572, 5.768, 3.72], [6.961, 9.668, 0.806], [6.678, 4.146, 6.794], [10.247, 8.868, 0.264], [4.724, 9.481, 9.296], [7.452, 6.606, 1.466], [2.046, 4.011, 8.138], [9.127, 6.693, 7.071], [1.564, 7.084, 8.742], [8.772, 8.835, 3.449], [7.062, 6.744, 9.473], [3.584, 2.965, 4.664], [6.247, 1.001, 4.047], [4.213, 6.841, 0.227], [10.326, 5.187, 2.158], [4.641, 9.108, 3.196], [1.154, 5.209, 5.089], [5.178, 3.977, 9.699], [10.883, 1.412, 10.778], [1.841, 4.2, 0.244], [1.34, 10.526, 3.13], [6.824, 3.552, 1.852], [9.232, 10.905, 5.758], [0.839, 8.385, 5.556], [8.97, 3.16, 4.759]], "O": [[2.832, 4.661, 3.73], [6.68, 8.312, 2.505], [10.063, 1.805, 5.84], [10.694, 4.071, 3.885], [0.967, 8.962, 1.557], [5.783, 5.504, 8.208], [3.242, 10.392, 2.136], [5.361, 10.088, 4.894], [1.787, 3.522, 6.138], [10.585, 9.71, 4.356], [7.117, 2.353, 5.621], [0.003, 3.446, 0.969], [1.345, 2.604, 9.593], [4.94, 4.617, 5.629], [5.092, 7.344, 4.965], [8.097, 10.833, 4.047], [8.132, 7.85, 5.277], [3.833, 7.271, 2.264], [0.046, 0.894, 1.964], [6.042, 5.614, 0.123], [5.941, 2.599, 0.229], [2.511, 9.452, 4.591], [5.158, 2.556, 3.047], [7.699, 7.997, 7.926], [4.948, 8.347, 7.529], [4.395, 0.044, 7.913], [3.006, 8.204, 10.085], [9.965, 9.604, 7.139], [4.474, 1.399, 5.609], [9.134, 2.374, 10.098], [1.872, 1.556, 4.09], [2.664, 2.556, 1.299], [1.053, 5.95, 1.209], [6.9, 10.724, 9.89], [3.852, 2.944, 8.439], [8.181, 2.402, 2.931], [0.669, 5.153, 9.368], [8.341, 7.852, 10.913], [2.594, 5.902, 7.369], [0.105, 6.576, 6.526], [8.566, 5.43, 8.695], [9.082, 6.774, 2.898], [3.455, 5.126, 10.269], [7.356, 10.661, 6.942], [8.93, 9.931, 1.619], [1.132, 6.972, 4.064], [1.753, 0.597, 7.248], [8.31, 4.997, 5.76], [5.748, 8.229, 10.583], [4.052, 0.126, 10.562], [5.894, 0.001, 2.119], [9.852, 10.577, 9.899], [6.521, 5.322, 3.014], [8.558, 4.825, 0.953], [10.916, 8.167, 9.378], [1.944, 8.788, 7.312], [6.617, 2.763, 8.43], [1.444, 10.908, 10.14]], "Zn": [[9.127, 0.763, 2.489], [1.775, 7.323, 2.317], [2.489, 9.756, 0.39], [1.095, 2.526, 2.557], [7.358, 1.704, 10.005], [1.019, 1.746, 5.864], [7.731, 6.187, 4.322]]}}, "structure_relaxed_by_dft": {"cubic_cell_side_angstrom": 10.916, "positions_angstrom": {"In": [[9.687, 4.347, 10.032], [6.443, 8.783, 6.122], [5.885, 1.281, 7.154], [3.363, 10.398, 6.156], [8.365, 9.805, 8.639], [0.609, 10.007, 8.408], [4.445, 6.435, 6.774], [2.895, 1.183, 9.094], [4.312, 1.293, 1.394], [4.561, 5.72, 3.696], [6.931, 9.659, 0.813], [6.665, 4.148, 6.773], [10.226, 8.842, 0.273], [4.725, 9.454, 9.27], [7.428, 6.599, 1.467], [2.064, 3.995, 8.114], [9.107, 6.697, 7.039], [1.555, 7.054, 8.707], [8.766, 8.829, 3.445], [7.049, 6.711, 9.452], [3.56, 2.947, 4.654], [6.234, 1.016, 4.036], [4.194, 6.807, 0.22], [10.297, 5.191, 2.154], [4.624, 9.057, 3.211], [1.148, 5.199, 5.094], [5.175, 3.957, 9.666], [10.857, 1.407, 10.759], [1.828, 4.187, 0.238], [1.353, 10.508, 3.122], [6.809, 3.551, 1.831], [9.211, 10.89, 5.762], [0.831, 8.364, 5.538], [8.946, 3.164, 4.751]], "O": [[2.799, 4.651, 3.731], [6.649, 8.303, 2.5], [10.017, 1.83, 5.882], [10.685, 4.035, 3.865], [0.961, 8.948, 1.569], [5.76, 5.504, 8.185], [3.258, 10.359, 2.137], [5.35, 10.069, 4.885], [1.781, 3.498, 6.122], [10.572, 9.716, 4.35], [7.099, 2.358, 5.605], [10.898, 3.445, 0.961], [1.354, 2.592, 9.571], [4.92, 4.594, 5.611], [5.133, 7.31, 4.921], [8.08, 10.815, 4.048], [8.134, 7.853, 5.268], [3.822, 7.229, 2.255], [0.051, 0.901, 1.963], [6.017, 5.571, 0.131], [5.919, 2.576, 0.225], [2.526, 9.387, 4.569], [5.138, 2.581, 3.04], [7.656, 7.975, 7.906], [4.908, 8.343, 7.481], [4.387, 0.045, 7.899], [2.997, 8.173, 10.046], [9.944, 9.552, 7.115], [4.451, 1.388, 5.601], [9.122, 2.36, 10.029], [1.869, 1.525, 4.095], [2.655, 2.578, 1.335], [1.048, 5.946, 1.187], [6.87, 10.684, 9.858], [3.867, 2.917, 8.395], [8.157, 2.41, 2.925], [0.67, 5.135, 9.331], [8.324, 7.83, 10.876], [2.583, 5.88, 7.309], [0.12, 6.555, 6.535], [8.55, 5.42, 8.656], [9.058, 6.772, 2.888], [3.442, 5.101, 10.21], [7.346, 10.648, 6.94], [8.904, 9.911, 1.611], [1.057, 6.944, 4.036], [1.748, 0.579, 7.239], [8.294, 5.005, 5.739], [5.732, 8.192, 10.562], [4.053, 0.125, 10.543], [5.899, 0.039, 2.111], [9.826, 10.556, 9.879], [6.504, 5.306, 3.0], [8.528, 4.814, 0.944], [10.882, 8.138, 9.357], [1.948, 8.758, 7.292], [6.619, 2.77, 8.41], [1.443, 10.868, 10.13]], "Zn": [[9.11, 0.772, 2.49], [1.775, 7.307, 2.315], [2.497, 9.714, 0.397], [1.059, 2.555, 2.592], [7.346, 1.689, 9.981], [1.001, 1.728, 5.866], [7.671, 6.2, 4.317]]}}, "run_times": ["r²SCAN response to a field in our DFT code, 4 runs (99 atoms): 30 to 37 s each on one H100."]}